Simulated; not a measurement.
{"formula": "FePt3O8", "space_group": "P6_3mc", "property": "surface energy and work function", "of": {"face": "(0 0 0 1)", "terminations": ["3 O, with O at 0.15 Å beneath it as cut", "Fe, with 4 O at 0.77 Å beneath it as cut"]}, "method": {"name": "r²SCAN on a slab", "program": "dft", "known_error": "In our r²SCAN tests on four faces of Fe and Ni, work functions were 0.25 to 1.0 eV too low, and Fe's mean surface energy matched measurement; other magnets' are untested."}, "notes": ["The slab was started in the crystal's magnetic order, and no other was tried at the face.", "The surface stress is rough: in our test on one face of a metal, it went from 0.8 to 1.9 N/m with the mesh and the thickness.", "The moments are sizes, for each element's outermost atoms, however deep those lie. Each is within a sphere whose radius is about 0.4 of its atom's shortest bond, so a change in that bond at the face changes the value by that alone.", "The cut breaks 9.3 Fe–O (2.10 Å) bonds per nm², for the two new faces together.", "The slab's two sides differ, so its energy and stress are their means, and any pair of numbers is in the order of the terminations.", "The slab is bare and stoichiometric. A learned potential (PET-OMat) chose its cut and starting positions, from which r²SCAN relaxed it, with its middle held. A reconstruction may have been missed, and no other thickness was tried.", "The values leave out spin–orbit coupling.", "The remaining notes are on the crystal's structure and ground state.", "Without a U, r²SCAN can turn an insulating oxide or halide with moments into a metal.", "r²SCAN can give a metal moments that are too large, or that the real one lacks, and can choose the wrong order."], "caution": "Some of these results are doubtful; see the notes after them.", "values": {"mean_surface_energy_J_per_m2": 0.41, "work_function_eV": [7.72, 7.3], "mean_tensile_surface_stress_averaged_over_directions_N_per_m": -0.6, "outer_atoms_move_out_from_slab_middle_A": [{"O": -0.18}, {"Fe": -1.66}], "moment_within_spheres_of_topmost_atoms_μB": [{"Fe": 3.7}, {"Fe": 3.84}], "their_moment_within_spheres_in_the_crystal_μB": [{"Fe": 3.7}, {"Fe": 3.7}]}, "structure": {"cell": {"a": 6.112, "c": 8.683}, "sites": [["Fe", "2b", "1/3", "2/3", 0], ["Pt", "6c", 0.1678, 0.8322, 0.2964], ["O", "2a", 0, 0, 0.1852], ["O", "2b", "1/3", "2/3", 0.4096], ["O", "6c", 0.1625, 0.8375, 0.9113], ["O", "6c", 0.4769, 0.5231, 0.1676]], "relaxed_in": "r²SCAN", "starting_structure": "a calculated one from the Alexandria database", "slab": {"atoms": 48, "thickness_A": 17.4, "surface_cell": {"a": 6.11, "b": 6.11, "gamma": 120.0}}}, "ground_state": {"method": "r²SCAN", "program": "dft", "energy_above_hull_meV_per_atom": 94, "magnetic_order": "ferromagnetic"}, "notes_on_the_results": {"notes": ["Relaxing forms new Fe–O bonds of 2.19 Å in place of severed ones.", "It moves Fe atoms by up to 1.7 Å, so the values are of a face that has rearranged, and may no longer end as it was cut.", "The remaining notes are on the crystal's structure and ground state.", "The Fe ions lie on a symmetry axis and, by a rough count from the net moment, may have their d level partly filled. Uniform strains that split it led to no clearly lower state, but no run started from a Jahn–Teller distortion that alternates from ion to ion. So r²SCAN could have missed a gap that needs such a distortion, or an order of the orbitals or charges."]}, "run_times": {"this_property": ["The learned potential PET-OMat, first guess at the structure, which DFT may not use (24 atoms): 7 s on 4 vCPUs (Intel Xeon).", "The learned potential PET-OMat, screening and relaxations of candidate slabs, 4 runs: from 13 s (at most 96 atoms) to 3.2 min (at most 96 atoms, 6 faces) on 16 vCPUs, summing to 8.5 min.", "r²SCAN relaxation in a fixed cell, 2 runs (spin-polarised, cell with vacuum): 38 s (48 atoms, 36 k-points, 6 steps) and 15 min (120 atoms, 12 k-points, 12 steps) on 16 vCPUs (AMD EPYC).", "r²SCAN single point, 4 runs (spin-polarised): from 45 s (48 atoms, 81 k-points, cell with vacuum) to 25 min (120 atoms, 27 k-points, cell with vacuum) on 16 vCPUs, summing to 29 min.", "Together these used 14 vCPU-hours.", "These runs were for 2 cuts of its faces together."]}}